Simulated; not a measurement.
{"material": "amorphous SiO₂/largely crystalline HfO₂ with an oxide layer of 75% Ti and 25% Li", "family": "dipole layers between amorphous silica and largely crystalline hafnia", "design": {"dopant": "Li", "codopant": "Ti", "share": 75}, "added_cations_1e14_per_cm2": {"Li": 1.81, "Ti": 5.44}, "method": "Learned potentials made this structure. NEP89 quenched the two films, and PET-MAD relaxed them, and then, with every mass set to 25 u, melted the middle of the stack at 5000 K, held it at 3200 K for 4.5 ps, cooled it to 1400 K in 9 ps and then to 100 K, and relaxed it. r²SCAN at 500 eV (PAW, Γ point, dipole correction) then relaxed it for up to 12 steps, towards 0.12 eV/Å. Atoms tagged 0 stayed where the potentials put them, and those tagged 2 moved as one body. The undoped stacks' and crystalline oxides' values were calculated beforehand in the DFT code, with the same PAW files. A threshold shift is the vacuum step of a blank, which is the same stack with a layer of HfO₂, less this stack's.", "check_against_measurements": "This method missed its check: for six elements, differences between mean shifts were 0.32 V off, where 0.25 was allowed and predicting no change gives 0.44. That supports a large change's direction, and not its size. The other quantities are unchecked. No measured shift was compared for Li. Measured with Ti alone, in other stacks: about +0.25 V for 1 nm of its oxide (Maeng et al., Applied Physics Letters 96, 082905, 2010).", "limits": "There is no silicon channel, gate metal or fixed charge, and the layer was put at the interface by hand. The potentials have no explicit long-range electrostatics. PET-MAD's energies favour large dipoles more than r²SCAN's do, so it probably exaggerates differences between layers. The slab's free faces can set its gap. The melt's height is fixed by an assumed volume for each oxide, which the added thickness mostly repeats.", "note": "This is one small glass. Its step scatters from glass to glass by 0.6 to 1.2 V, depending on the layer, so only the mean of many is a prediction. A state's shares are as the DFT code divides it among the atoms, and another division would give other shares.", "zero_of_the_shifts": "The blank only adds HfO₂ to HfO₂, which should shift nothing, yet its vacuum step lies 0.26 ± 0.05 V from that of the stack with no layer, for an unknown cause. So the zero of these shifts is unsure by about that much, and those from the blank were mostly more negative than the measured ones.", "threshold_shift_of_all_cells_V": {"mean": -0.454, "standard_error": 0.077, "cells": 128, "mean_from_the_stack_with_no_layer": -0.189}, "r2SCAN": {"vacuum_step_hafnia_less_silica_eV": -1.429, "slab_gap_eV": 3.401, "highest_filled_state_shares": {"O": 0.94, "Si": 0.02, "Hf": 0.02, "Ti": 0.01, "Li": 0.0}, "lowest_empty_state_shares": {"O": 0.2, "Si": 0.01, "Hf": 0.01, "Ti": 0.78, "Li": 0.0}, "threshold_shift_V": -0.476, "largest_force_left_eV_per_angstrom": 0.248, "dopants": {"Li": {"effective_coordination_number": 3.49, "oxygen_bond_angstrom": 1.973, "share_of_its_oxygens_on_Si": 0.43, "share_of_its_oxygens_on_Hf": 0.57}, "Ti": {"effective_coordination_number": 4.28, "oxygen_bond_angstrom": 1.865, "share_of_its_oxygens_on_Si": 0.3, "share_of_its_oxygens_on_Hf": 0.61}}, "Si_O_Si_bridges": 44, "oxygens_on_one_Si": 8, "O_O_bonds": 0}, "structure_from_the_learned_potentials": {"cell_angstrom": [10.5, 10.5, 29.0], "elements": "O O O O O Si O Si O O O O Si O Si O Si O Si O O O O Si O Si Si Si O Si O O O Si O Si Si O Si Si O O Si O O Si O Si O O O O O O O Si Si O O O O Si O O O O O O Si O O Si O Hf O O O O Hf Hf O O Hf O O Hf O O Hf O Hf O O O O O Hf O Hf O O O O O O O Hf O O O Hf Hf Hf O O Hf O Hf Hf O O O Hf Hf Hf O O O O O O Hf Hf Hf O O Hf O O O O O O Hf Ti O O O O O O O Ti Ti O Ti Li Ti Ti Li O O O O O", "tags": "000101110101011001100000000101101110000000101101110011000101111110111101122221211211221121212222121122221221211221121212221111222112111211111212111111111111111111111", "positions_angstrom": [[1.98, 3.914, 8.157], [7.871, 2.614, 8.275], [5.545, 5.747, 6.779], [5.427, 8.507, 10.783], [4.013, 0.08, 6.199], [2.151, 2.096, 11.521], [3.287, 2.85, 10.606], [0.849, 4.692, 11.882], [9.98, 6.447, 5.397], [8.484, 4.1, 10.601], [4.756, 4.007, 8.547], [6.668, 0.735, 11.645], [0.583, 4.335, 8.887], [7.465, 9.661, 9.724], [4.122, 8.968, 11.67], [0.914, 9.46, 9.136], [7.845, 2.907, 6.66], [0.988, 3.109, 11.992], [2.078, 10.431, 9.704], [8.814, 4.104, 6.139], [8.344, 1.584, 5.824], [6.611, 7.559, 8.456], [1.002, 4.284, 5.743], [5.262, 9.753, 6.815], [1.362, 9.98, 6.623], [8.335, 0.04, 6.347], [10.143, 5.045, 6.238], [9.328, 9.205, 13.515], [5.351, 8.254, 6.192], [6.165, 6.019, 14.084], [0.144, 10.043, 14.02], [2.798, 0.661, 8.45], [9.885, 4.967, 12.683], [7.976, 0.07, 10.964], [2.752, 1.378, 12.8], [9.176, 7.733, 6.036], [5.084, 4.227, 6.977], [10.095, 8.07, 7.332], [2.203, 3.553, 6.569], [0.196, 9.522, 7.688], [6.27, 3.27, 6.409], [4.989, 9.603, 8.402], [6.466, 2.274, 12.071], [9.394, 0.018, 7.602], [8.78, 1.368, 10.419], [4.518, 3.814, 10.157], [2.123, 1.965, 6.264], [3.632, 5.978, 12.183], [8.817, 9.732, 12.062], [7.391, 5.395, 13.111], [6.756, 10.362, 6.686], [8.835, 9.25, 5.418], [3.418, 7.559, 12.075], [4.428, 9.832, 12.984], [10.26, 2.956, 9.059], [2.582, 0.539, 6.851], [6.294, 7.138, 6.909], [3.129, 9.668, 10.618], [7.734, 7.048, 6.228], [1.837, 4.792, 19.687], [4.189, 5.271, 10.822], [8.37, 4.383, 12.239], [1.519, 1.228, 16.06], [2.14, 5.391, 12.57], [1.363, 1.05, 10.596], [10.331, 5.324, 7.84], [5.875, 3.169, 10.831], [0.784, 5.102, 10.308], [8.771, 2.763, 9.622], [7.845, 2.916, 12.697], [3.7, 4.014, 6.161], [6.106, 8.833, 9.359], [8.725, 2.171, 19.924], [1.8, 7.274, 22.075], [5.298, 0.591, 23.603], [0.05, 0.905, 21.776], [5.297, 3.398, 23.541], [3.258, 5.36, 16.651], [8.801, 2.024, 22.07], [2.489, 3.622, 16.067], [7.213, 10.019, 17.214], [1.798, 0.592, 23.598], [3.569, 3.497, 19.517], [4.743, 5.734, 13.344], [5.301, 8.651, 23.549], [5.301, 7.275, 22.079], [0.689, 3.63, 15.038], [6.994, 7.489, 17.856], [3.551, 9.94, 23.174], [1.813, 7.49, 19.927], [0.052, 9.942, 23.172], [4.429, 5.102, 18.912], [3.549, 0.906, 21.783], [8.8, 5.839, 23.6], [5.295, 5.838, 23.602], [7.054, 8.683, 21.598], [1.796, 0.911, 18.135], [0.05, 6.158, 21.781], [8.662, 0.942, 18.06], [1.658, 9.952, 19.559], [1.798, 5.838, 23.596], [3.549, 6.158, 21.78], [1.796, 3.398, 23.535], [7.049, 6.159, 21.787], [10.489, 10.071, 17.464], [3.543, 3.428, 21.585], [0.047, 4.687, 23.165], [6.827, 5.044, 18.108], [0.049, 8.678, 21.594], [0.773, 4.372, 17.513], [0.187, 3.57, 19.49], [3.546, 4.688, 23.167], [5.298, 2.024, 22.074], [9.022, 4.673, 19.284], [8.715, 7.238, 16.089], [7.051, 9.941, 23.179], [5.342, 2.556, 19.916], [1.798, 2.023, 22.067], [6.968, 8.772, 19.467], [1.803, 8.649, 23.544], [8.798, 3.4, 23.539], [0.045, 3.429, 21.582], [1.891, 6.168, 18.185], [5.132, 6.222, 17.413], [0.012, 8.719, 19.411], [3.388, 10.207, 17.744], [7.048, 3.432, 21.588], [7.05, 0.909, 21.789], [8.801, 8.65, 23.552], [8.917, 4.746, 16.189], [8.758, 9.942, 19.459], [7.048, 4.689, 23.172], [7.142, 3.479, 19.406], [3.562, 8.844, 19.448], [5.385, 9.961, 19.095], [8.804, 0.592, 23.6], [8.614, 6.224, 18.009], [1.808, 2.157, 19.924], [3.484, 7.467, 17.996], [0.804, 6.491, 15.483], [4.909, 0.353, 15.473], [3.558, 8.682, 21.593], [8.728, 7.415, 19.854], [8.801, 7.278, 22.08], [0.056, 0.29, 15.678], [5.298, 7.609, 20.0], [5.316, 8.399, 16.361], [5.446, 2.264, 13.277], [0.079, 7.118, 18.105], [8.282, 9.556, 14.757], [5.999, 5.446, 15.614], [7.317, 2.388, 17.757], [10.069, 3.355, 16.348], [7.338, 8.432, 15.871], [3.04, 2.6, 17.756], [5.182, 10.094, 17.053], [4.982, 8.88, 14.445], [4.16, 1.245, 13.956], [9.841, 6.261, 14.786], [7.046, 3.981, 16.408], [9.259, 1.567, 15.966], [6.517, 7.601, 14.293], [9.626, 7.623, 13.53], [10.43, 2.135, 18.062], [3.681, 2.716, 14.932]]}, "structure_after_r2SCAN": {"cell_angstrom": [10.5, 10.5, 29.0], "elements": "O O O O O Si O Si O O O O Si O Si O Si O Si O O O O Si O Si Si Si O Si O O O Si O Si Si O Si Si O O Si O O Si O Si O O O O O O O Si Si O O O O Si O O O O O O Si O O Si O Hf O O O O Hf Hf O O Hf O O Hf O O Hf O Hf O O O O O Hf O Hf O O O O O O O Hf O O O Hf Hf Hf O O Hf O Hf Hf O O O Hf Hf Hf O O O O O O Hf Hf Hf O O Hf O O O O O O Hf Ti O O O O O O O Ti Ti O Ti Li Ti Ti Li O O O O O", "tags": "000101110101011001100000000101101110000000101101110011000101111110111101122221211211221121212222121122221221211221121212221111222112111211111212111111111111111111111", "positions_angstrom": [[1.98, 3.914, 8.157], [7.871, 2.614, 8.275], [5.545, 5.747, 6.779], [5.44, 8.511, 10.757], [4.013, 0.08, 6.199], [2.117, 2.086, 11.445], [3.231, 2.862, 10.54], [0.769, 4.691, 11.863], [9.98, 6.447, 5.397], [8.411, 4.07, 10.528], [4.756, 4.007, 8.547], [6.539, 0.84, 11.385], [0.583, 4.335, 8.887], [7.442, 9.704, 9.588], [4.147, 8.995, 11.629], [0.914, 9.46, 9.136], [7.845, 2.907, 6.66], [1.02, 3.126, 11.999], [2.061, 10.44, 9.695], [8.814, 4.104, 6.139], [8.344, 1.584, 5.824], [6.611, 7.559, 8.456], [1.002, 4.284, 5.743], [5.262, 9.753, 6.815], [1.362, 9.98, 6.623], [8.335, 0.04, 6.347], [10.143, 5.045, 6.238], [9.065, 9.013, 13.354], [5.351, 8.254, 6.192], [5.962, 5.833, 13.897], [-0.083, 9.817, 13.797], [2.798, 0.661, 8.45], [9.783, 4.9, 12.62], [7.876, 0.099, 10.851], [2.746, 1.19, 12.585], [9.176, 7.733, 6.036], [5.084, 4.227, 6.977], [10.095, 8.07, 7.332], [2.203, 3.553, 6.569], [0.196, 9.522, 7.688], [6.27, 3.27, 6.409], [4.989, 9.603, 8.402], [6.387, 2.292, 12.052], [9.394, 0.018, 7.602], [8.812, 1.335, 10.402], [4.421, 3.876, 10.134], [2.123, 1.965, 6.264], [3.487, 5.987, 12.063], [8.534, 9.638, 11.962], [7.267, 5.29, 12.996], [6.756, 10.362, 6.686], [8.835, 9.25, 5.418], [3.482, 7.593, 12.163], [4.494, 9.823, 12.96], [10.26, 2.956, 9.059], [2.582, 0.539, 6.851], [6.294, 7.138, 6.909], [3.103, 9.653, 10.608], [7.734, 7.048, 6.228], [1.546, 4.499, 19.217], [3.932, 5.356, 10.633], [8.287, 4.322, 12.149], [1.141, 1.058, 15.774], [1.982, 5.527, 12.52], [1.292, 1.085, 10.502], [10.331, 5.324, 7.84], [5.724, 3.336, 10.981], [0.719, 5.106, 10.299], [8.778, 2.73, 9.601], [7.833, 2.842, 12.611], [3.7, 4.014, 6.161], [6.104, 8.835, 9.326], [8.184, 1.823, 19.543], [1.35, 6.887, 21.671], [4.847, 0.204, 23.198], [-0.401, 0.517, 21.372], [4.846, 3.011, 23.136], [2.995, 4.808, 16.631], [8.35, 1.637, 21.666], [2.157, 3.178, 15.773], [6.809, 9.75, 17.03], [1.347, 0.204, 23.194], [3.198, 3.154, 19.128], [4.599, 5.486, 13.101], [4.851, 8.264, 23.144], [4.851, 6.888, 21.675], [0.393, 3.358, 14.7], [6.522, 7.209, 17.453], [3.1, 9.552, 22.77], [1.408, 7.144, 19.499], [-0.399, 9.554, 22.768], [4.571, 4.515, 18.83], [3.099, 0.518, 21.378], [8.35, 5.452, 23.196], [4.845, 5.45, 23.198], [6.604, 8.296, 21.193], [1.384, 0.58, 17.852], [-0.401, 5.77, 21.376], [8.228, 0.724, 17.781], [1.223, 9.629, 19.277], [1.348, 5.45, 23.192], [3.099, 5.771, 21.376], [1.346, 3.011, 23.131], [6.599, 5.772, 21.383], [10.127, 9.813, 17.148], [3.093, 3.04, 21.181], [-0.403, 4.3, 22.76], [6.589, 4.712, 17.642], [-0.401, 8.291, 21.19], [0.382, 4.062, 17.149], [-0.173, 3.33, 19.112], [3.096, 4.301, 22.762], [4.848, 1.636, 21.669], [8.646, 4.359, 18.927], [8.351, 7.025, 15.819], [6.601, 9.554, 22.774], [4.875, 2.032, 19.553], [1.348, 1.636, 21.662], [6.55, 8.488, 19.082], [1.353, 8.262, 23.14], [8.348, 3.012, 23.135], [-0.406, 3.042, 21.178], [1.421, 5.904, 17.678], [4.802, 5.785, 17.277], [-0.416, 8.44, 19.06], [2.916, 9.807, 17.437], [6.598, 3.045, 21.183], [6.6, 0.522, 21.384], [8.351, 8.263, 23.148], [8.623, 4.535, 15.714], [8.358, 9.622, 19.124], [6.598, 4.302, 22.767], [6.564, 3.186, 19.018], [3.124, 8.455, 19.068], [4.912, 9.64, 18.843], [8.354, 0.205, 23.195], [8.202, 5.95, 17.692], [1.395, 1.844, 19.552], [3.134, 7.066, 17.598], [0.548, 6.242, 15.464], [4.451, 0.616, 15.547], [3.108, 8.294, 21.188], [8.232, 7.084, 19.473], [8.351, 6.89, 21.676], [-0.333, 0.086, 15.415], [4.882, 7.204, 19.557], [4.931, 8.459, 15.937], [5.579, 2.099, 13.396], [-0.386, 6.843, 17.799], [8.057, 9.368, 14.623], [5.684, 5.265, 15.391], [6.822, 2.088, 17.384], [9.714, 3.101, 15.951], [6.924, 8.267, 15.633], [2.741, 2.142, 17.436], [4.762, 9.984, 16.858], [4.452, 8.37, 14.134], [4.106, 1.174, 13.815], [9.57, 6.096, 14.649], [6.686, 3.656, 15.987], [8.858, 1.354, 15.634], [6.206, 7.431, 14.048], [9.378, 7.437, 13.353], [10.018, 1.862, 17.747], [3.38, 2.783, 14.44]]}, "run_times": ["melt and quench of 2 cells with the learned potential PET-MAD, 64 runs (165 atoms): 2,270 to 5,485 s each on 4 vCPUs (AMD EPYC, Intel Xeon).", "r²SCAN relaxation, 128 runs (165 atoms): 124 to 843 s each on 16 vCPUs (AMD EPYC, Intel Xeon).", "HSE06 single point, 4 runs (165 atoms): 485 to 1,230 s each on 16 vCPUs (AMD EPYC, Intel Xeon)."]}